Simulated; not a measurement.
{"formula": "BaPdGe", "space_group": "P2_13", "property": "optical response and colour of a metal", "method": {"name": "r²SCAN", "program": "dft", "known_error": "In our tests on 21 metals, its reflectance near 633 nm missed the measured one by 4 percentage points in the median, but by 19 to 28 in copper, TiN and AuAl₂, and in an earlier test by 38 in VN."}, "notes": ["The spectrum is that of independent particles, without local fields or spin–orbit coupling. The free electrons' damping isn't calculated, but taken as 0.1 eV. The transitions between bands are smeared by 0.1 eV, and their lifetimes, which would smooth peaks and dips, are left out.", "A reflectance is a flat surface's at normal incidence, and the colour is that of its mirror reflection in daylight. They and ε are means over polarisations. The film is free-standing and has that mean ε, and the sunlight is AM1.5G. The sphere is far smaller than the wavelength, and a value for a range is a mean over photon energy. The dip is the lowest clear local minimum from 390 to 750 nm, and its place is only rough.", "The lowest plasmon is taken as the first energy at which ε₁ rises through zero with an ε₂ under 2, or under 5 if that zero is sharp. The strongest peak of energy loss can lie far higher. Over 8 eV ε₁ often grazes zero, so the plasmon can be many eV wide, and another zero could have counted. Its energy hasn't been tested against measurement."], "caution": "The crystal's structure or ground state is in some doubt; see the notes after the results.", "structure": {"cell": {"a": 6.806}, "sites": [["Ba", "4a", 0.1126, 0.1126, 0.1126], ["Pd", "4a", 0.8424, 0.8424, 0.8424], ["Ge", "4a", 0.409, 0.409, 0.409]], "relaxed_in": "r²SCAN", "starting_structure": "a calculated one, made by putting other elements into a structure from the Materials Project or the Crystallography Open Database and relaxing it with the learned potential PET-OMat"}, "values": {"unscreened_plasma_energy_of_free_electrons_eV": 2.14, "lowest_plasmon_eV": 9.93, "interband_onset_eV": null, "reflectance_percent": {"450 nm": 49, "550 nm": 52, "633 nm": 48, "650 nm": 47}, "permittivity_at_633_nm": {"ε1": 4.6, "ε2": 17}, "dip_in_reflectance": {"wavelength_nm": 430, "reflectance_percent": 48}, "interband_ε2": {"0.5 eV": 34, "0.75 eV": 34, "1 eV": 28, "1.25 eV": 21, "1.5 eV": 14, "2 eV": 17, "3 eV": 11, "5 eV": 5.0}, "colour_CIELAB": {"L*": 76, "a*": -4, "b*": 2, "C*": 4}, "sunlight_absorbed_by_an_opaque_piece_percent": 50, "daylight_through_a_10_nm_film_percent": 26, "absorption_of_a_small_sphere_in_water_um2_per_um3": {"400 to 700 nm": 18, "700 to 1350 nm": 6.9}, "mean_interband_ε2_from_800_to_2500_nm": 26}, "ground_state": {"method": "r²SCAN", "program": "dft", "energy_above_hull_meV_per_atom": 0, "magnetic_order": "none"}, "notes_on_the_results": {"notes": ["The mean ε₁ first rises through zero at 0.27 eV, but with an ε₂ of 56 that is too damped to count as a plasmon. The lowest zero that is sharp, or has little loss, is the plasmon at 9.93 eV.", "Up to 8 eV, the mean ε₂ of the transitions between bands has a local peak of 18 at 2.2 eV. It is already over 1 at 0.3 eV, the lowest energy that is looked at, so no onset is given. A clear window, in which it stays under 1 just above the plasmon, is looked for only where the plasmon lies under 5 eV.", "Between 0.5 and 5 eV, a small sphere of it in water absorbs with its most prominent peak at 3.24 eV, where its cross-section for each volume is 54 μm² per μm³ and ε is −2.3 + 6.2i. By 5 eV that cross-section has risen further, to 88. The sphere's plasmon needs ε₁ near −3.5 and a small ε₂.", "The remaining notes are on the crystal's structure and ground state.", "Learned potentials relaxed some other structures of this formula and put them higher, and DFT didn't calculate them, so one may still be lower."]}, "run_times": {"this_property": ["r²SCAN single point with independent-particle optics (12 atoms, 250 k-points, 212 bands, k·p interpolation between the k-points): 2.3 min on 4 vCPUs (AMD EPYC)."]}}